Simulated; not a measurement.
{"formula": "Zr4FeZn3", "space_group": "P4/mmm", "property": "plasma frequency and Fermi velocity", "method": {"name": "r²SCAN", "program": "The DFT code and BoltzTraP2 26.3.1", "known_error": "In our tests on 28 metals, its plasma frequencies missed the measured ones by 13% in the median and were mostly too high, most of all in the magnets Fe and FeSn, at 1.7 and 2.6 times the measured."}, "notes": ["BoltzTraP2 interpolated the bands from 3280 irreducible k-points. The sums over the Fermi surface are at 300 K, without spin–orbit coupling. The plasma frequency is Drude's, unscreened. All electrons are taken to have one mean free path λ, which isn't calculated. Correlations that make electrons heavier are left out.", "These are the figures of the magnetic order that is given, and can change much with that order.", "The remaining notes are on the crystal's structure and ground state.", "r²SCAN puts the magnetic metals Cr, Fe and Co too low in energy beside many of their compounds, so one that has been made can seem unstable, most of all where that element is among its competing phases.", "r²SCAN can give a metal moments that are too large, or that the real one lacks, and can choose the wrong order."], "caution": "The crystal's structure or ground state is in some doubt; see the notes after the results.", "structure": {"cell": {"a": 3.296, "c": 13.209}, "sites": [["Zr", "2g", 0, 0, 0.1162], ["Zr", "2g", 0, 0, 0.3727], ["Fe", "1c", 0.5, 0.5, 0], ["Zn", "1d", 0.5, 0.5, 0.5], ["Zn", "2h", 0.5, 0.5, 0.2456]], "relaxed_in": "r²SCAN", "starting_structure": "a calculated one from the Alexandria database"}, "values": {"plasma_frequency_eV": 2.39, "rms_fermi_velocity_1e5_m_per_s": 2.77, "resistivity_times_mean_free_path_1e-16_ohm_m2": 26.4, "lowest_plasma_frequency_eV": 1.18, "highest_plasma_frequency_eV": 2.81, "resistivity_times_mean_free_path_along_best_axis_1e-16_ohm_m2": 19.6, "resistivity_times_mean_free_path_along_worst_axis_1e-16_ohm_m2": 85.0}, "ground_state": {"method": "r²SCAN", "program": "dft", "energy_above_hull_meV_per_atom": 25, "magnetic_order": "antiferromagnetic", "kind_of_order_is_decided_in_this_method": false}, "notes_on_the_results": {"notes": ["The plasma frequency is 2.81 eV in the ab plane and 1.18 along c, with a root mean square of 2.39. On their own k-mesh, these sums have 0.51 states per eV and atom at the Fermi level.", "The resistivity times λ is 19.6 × 10⁻¹⁶ Ω m² in the ab plane and 85.0 along c, with a harmonic mean of 26.4.", "The remaining notes are on the crystal's structure and ground state.", "The magnetic order is undecided, since the lowest states are too close to rank with confidence."]}, "run_times": {"this_property": ["r²SCAN single point with band energies, 18 runs (16 atoms, 338 k-points, spin-polarised): from 37 s (bands at 45 k-points) to 2.4 min (bands at 547 k-points) on 16 vCPUs (AMD EPYC), summing to 27 min.", "BoltzTraP2, band interpolation and Boltzmann transport, 5 runs (16 atoms, 20 bands): from 3 s (45 irreducible k-points) to 19 s (1,260 irreducible k-points) on 4 vCPUs (AMD EPYC), summing to 35 s.", "BoltzTraP2, band interpolation and Boltzmann transport (16 atoms, 20 bands, 3,280 irreducible k-points): 67 s on 32 vCPUs (AMD EPYC).", "Together these used 7.8 vCPU-hours."]}}